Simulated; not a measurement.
{"formula": "Na3UF7", "space_group": "Cm", "property": "band gap", "method": {"name": "HSE06, without phonons or spin–orbit coupling", "program": "dft", "known_error": "We have no test on such magnets, and in our tests on four magnetic dioxides of actinides HSE06 missed the measured gap by 0.3 eV on average."}, "notes": ["Spin–orbit coupling, which is left out, splits a partly filled f shell, and may change this gap markedly.", "Coordinates of k are in the reciprocal axes of the conventional cell.", "The remaining notes are on the crystal's structure and ground state.", "The ground state's moments on uranium are the spins alone, without the orbital moments that spin–orbit coupling brings. The real moments on uranium, and their order, may be quite different, or they may vanish.", "r²SCAN+U can choose the wrong magnetic order, or give one to a crystal that really has none."], "caution": "The crystal's structure or ground state is in some doubt; see the notes after the results.", "structure": {"cell": {"a": 7.677, "b": 8.149, "c": 6.431, "beta": 123.84}, "sites": [["Na", "2a", 0, 0, 0], ["Na", "4b", 0.0364, 0.2677, 0.5977], ["U", "2a", 0.49, 0, 0.0635], ["F", "2a", 0.1337, 0, 0.7652], ["F", "2a", 0.3537, 0, 0.292], ["F", "2a", 0.6638, 0, 0.8791], ["F", "4b", 0.19, 0.3159, 0.3541], ["F", "4b", 0.4044, 0.2413, 0.8597]], "relaxed_in": "r²SCAN+U (U = 1 eV on uranium)", "starting_structure": "a calculated one from the Alexandria database"}, "values": {"band_gap_eV": 3.57, "gap_type": "direct", "valence_top_at": "zone-boundary point k = (0, 1, 0)", "conduction_bottom_at": "zone-boundary point k = (0, 1, 0)", "least_direct_gap_eV": 3.57, "band_gap_with_spin_orbit_eV": null, "sizes_of_the_largest_moments_within_atomic_spheres_μB": {"U": 1.67}}, "ground_state": {"method": "r²SCAN+U", "program": "dft", "energy_above_hull_meV_per_atom": 50, "band_gap_eV": 2.01, "band_gap_with_spin_orbit_eV": 1.77, "magnetic_order": "ferromagnetic", "kind_of_order_is_decided_in_this_method": false}, "notes_on_the_results": {"notes": ["Both edges belong to the majority spin.", "The valence bands are as high at the zone-boundary point k = (1, 0, −0.5), to within 0.01 eV.", "HSE06 with spin–orbit coupling isn't set up here for magnets. The change that the coupling makes in r²SCAN+U would leave a gap of 3.33 eV, but what it does to this partly filled shell there needn't hold in HSE06.", "The remaining notes are on the crystal's structure and ground state.", "The magnetic order is undecided, since the lowest states are too close to rank with confidence.", "An order of the f orbitals strains the crystal by up to 0.5% and shifts atoms by up to 0.06 Å, which is averaged out in the structure that is given."]}, "run_times": {"this_property": ["HSE06 single point with band energies, 2 runs (11 atoms, 48 k-points, bands at 4 k-points, spin-polarised): 4.8 to 5.0 min each on 16 vCPUs (Intel Xeon).", "PBEsol+U single point, 2 runs (11 atoms, 3×3×3 k-mesh, spin-polarised): 15 to 55 s each on 4 vCPUs (Intel Xeon).", "PBEsol+U search for the lowest filling of the orbitals (11 atoms, 3×3×3 k-mesh, spin-polarised, light settings): 87 s on 4 vCPUs (Intel Xeon).", "Together these used 2.8 vCPU-hours."]}}